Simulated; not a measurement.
{"formula": "BaB2O4", "space_group": "R3c", "property": "lattice thermal conductivity", "of": {"temperature_K": 600}, "method": {"name": "the phonons' Boltzmann equation with three-phonon, four-phonon and isotope scattering, and wave-like tunnelling between branches, on forces from r²SCAN", "program": "The DFT code, phono3py 4.13 and FourPhonon 1.3, with our own scripts for the force constants", "known_error": "In our tests near 300 K, some in PBEsol, crystals that were too anharmonic for this method or had imaginary modes came out at 0.3 to 4 times the measured value."}, "notes": ["An element's sites are numbered in the order in which the structure lists them.", "Wavevectors q are in the reciprocal axes of the conventional cell.", "The remaining notes are on the crystal's structure and ground state.", "A real form can lie above another if it is made at high pressure or temperature. DFT can also misrank two forms, as r²SCAN puts rutile above anatase, and hcp Co above bcc.", "The gap in r²SCAN is typically 20 to 30% too narrow, by our tests."], "caution": "Some of these results are doubtful; see the notes after them.", "structure": {"cell": {"a": 12.57, "c": 12.701}, "sites": [["Ba", "18b", 0.0032, 0.3601, 0], ["B", "18b", 0.1232, 0.0221, 0.1382], ["B", "18b", 0.1296, 0.0426, 0.8761], ["O", "18b", 0.0218, 0.1186, 0.6357], ["O", "18b", 0.0413, 0.1241, 0.3782], ["O", "18b", 0.1417, 0.4288, 0.8116], ["O", "18b", 0.1696, 0.4177, 0.5374]], "relaxed_in": "r²SCAN", "starting_structure": "a measured one from the Crystallography Open Database"}, "values": {"conductivity_W_per_m_K": null}, "ground_state": {"method": "r²SCAN", "program": "dft", "energy_above_hull_meV_per_atom": 8, "magnetic_order": "none"}, "notes_on_the_results": {"notes": ["The conductivity isn't settled, since the calculation gives its phonons a mean width of 23.7% of their frequencies, counting none as over 100%, which is too wide for the method, whose limit is 8%. That width may be the method's error, since the crystal has stiff bonds, with phonons up to 1558 cm⁻¹, and where such bonds swing, as in a molecular ion, this method can overstate four-phonon scattering. Without four-phonon scattering, whose calculated rates are unsure once they are so high, the mean width would be 7.3%. The fitted force constants give no imaginary phonon.", "The solution itself came to 0.73 W/(m K), as a mean over directions. That and the figures below may be far off, and count as no values. In our tests, crystals that were too anharmonic mostly came out at 0.4 to 0.9 times their measured conductivities, but CuI at 4 times. The force constants were fitted to the forces in 48 randomly displaced supercells, with Born charges found by perturbation theory with r²SCAN.", "By direction, the solution came to 0.83 W/(m K) in the plane of a and b, and 0.54 along c.", "The heat capacity is 2.47 MJ/(m³ K). In displacements as large as classical thermal motion's, the cubic forces are 19% of the harmonic ones. The strongest bonds set that figure, which says little of a loosely held atom. Over all the modes, most of which carry little heat, the phonons' widths are on average 23.7% of their frequencies, and would be 7.3% without four-phonon scattering. Four-phonon collisions make 49% of the scattering of those that carry the heat.", "Half of the heat is carried by phonons below 39 cm⁻¹, and nine tenths below 720, in a spectrum that reaches 1558 and whose widest gap runs from 791 to 959. Half is carried by free paths of over 1.0 nm, in modes that hold 0.87% of the heat capacity. Half is carried by phonons that are faster than 2.4 km/s, and half by those that live longer than 0.42 ps. These medians follow whichever modes still carry the heat, so more scattering can raise them.", "By frequency, in steps of 200 cm⁻¹ from zero, the shares of the heat are 77, 5, 0, 12, 0, 0 and 2%, with 4% above 1400. By branch, counted from the lowest at each wavevector, the first 6 carry 18, 29, 10, 1, 1 and 1%, and the other 120 together 39%.", "These are the 8 modes with the largest shares of the heat on this mesh of 375 wavevectors, each with its number of equivalent wavevectors, its frequency, speed and lifetime, and their joint share: branch 2 at q = (1/5, 0, 0), ×6, 17 cm⁻¹, 2.8 km/s, 4.8 ps, 5.5%; branch 2 at q = (1/5, 0, 1/5), ×6, 20 cm⁻¹, 2.8 km/s, 5.6 ps, 5.1%; branch 2 at q = (0, 1/5, 1/5), ×6, 18 cm⁻¹, 3.2 km/s, 3.3 ps, 3.9%; branch 1 at q = (1/5, 0, 1/5), ×6, 19 cm⁻¹, 3.1 km/s, 2.3 ps, 2.6%; branch 3 at q = (0, 1/5, 1/5), ×6, 38 cm⁻¹, 5.4 km/s, 0.61 ps, 2.1%; branch 2 at q = (1/5, 1/5, 1/5), ×12, 31 cm⁻¹, 2.9 km/s, 1.2 ps, 1.9%; branch 3 at q = (1/5, 0, 0), ×6, 36 cm⁻¹, 5.6 km/s, 0.42 ps, 1.9%; branch 1 at q = (0, 1/5, 1/5), ×6, 14 cm⁻¹, 2.8 km/s, 1.8 ps, 1.7%. The modes nearest Γ also stand for the longer waves that the mesh misses, so their shares, and those of the lowest frequencies, depend on the mesh. The four-phonon rates are sampled at random, so the lifetime and share of a mode that is scattered mostly that way can be far off.", "It would be 30% higher without four-phonon scattering, 2% higher with one isotope of each element, and the same by relaxation times. Tunnelling between modes gives 80% of it, or 0.58 W/(m K), which is left out of the shares of the heat above. Our own correction for the longest sound waves, which phono3py's mesh samples poorly, gives 2% of the conductivity. In grains of 100 nm, whose walls scatter every phonon, it is 0.72 W/(m K), or 99% as much. Of the heat in those grains, tunnelling aside, half is carried below 42 cm⁻¹ and nine tenths below 721, and the lowest three branches carry 56%. With the bulk crystal's tunnelling, the conductivity within such a grain is 0.82 W/(m K) along a, 0.82 along b and 0.53 along c. Tunnelling isn't calculated again for the mean values without four-phonon scattering, with one isotope of each element and in grains, but is held at 0.58 W/(m K).", "By the fitted force constants, the lowest optical mode at Γ is 56 cm⁻¹, moving the atoms mostly along c, with 60% of its kinetic energy on O (26% on O2 and 23% on O1) and 32% on Ba; and the lowest mode of the waves that double the cell, at q = (0, 1/2, 1), is 21 cm⁻¹, moving the atoms mostly along c, with 54% of its kinetic energy on Ba and 40% on O (11% on O2 and 11% on O1). Under 40 cm⁻¹ the fit can be off by tens of cm⁻¹, and can hide a weak instability.", "At 600 K its phonons are strongly damped. Heat then also shifts their frequencies, which is left out, and can change the value by a third or more. The widths and the four-phonon share may be too high, and the conductivity too low, since the crystal has stiff bonds, with phonons up to 1558 cm⁻¹, and where such bonds swing, as in a molecular ion, this method can overstate four-phonon scattering.", "In its harmonic spectrum, by frozen waves, a mode at Γ or on the zone's boundary is too soft, beside the calculation's noise, to be sure of its frequency or that it's real.", "The remaining notes are on the crystal's structure and ground state.", "The crystal lies 8 meV per atom above another structure of this formula, one from our own calculations in space group P2_1/c."]}, "run_times": {"this_property": ["Drawing of randomly displaced supercells: 3 s on 4 vCPUs (AMD EPYC).", "r²SCAN single point, 52 runs: from 9 s (168 atoms, 1 k-point) to 62 s (210 atoms, 4 k-points) on 16 vCPUs (AMD EPYC), summing to 21 min.", "r²SCAN DFPT permittivity and Born charges with their ground state (42 atoms, 3×3×3 k-mesh, further k-points of its own for the field's response): 38 s on 16 vCPUs (AMD EPYC).", "phono3py and FourPhonon, phonon Boltzmann transport with three-phonon scattering and randomly sampled four-phonon processes, after a fit of force constants to given forces (42 atoms, 375 three-phonon q-points): 19 min on 16 vCPUs (AMD EPYC).", "Together these used 11 vCPU-hours."]}}